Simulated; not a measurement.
{"material": "amorphous Hf₆₄Sr₂₂Sc₁₄ oxynitride with 18% N", "nominal_atomic_percent": {"Hf": 24.91, "N": 10.99, "O": 50.08, "Sc": 5.45, "Sr": 8.56}, "how_its_cells_were_made": "The learned potential PET-MAD-S 1.6 cooled 6 melts of about 98 atoms (starting temperature 4300 to 4500 K) at 96 to 99 K/ps, with its pressure corrected to DFT's, to 45% of their starting temperature, and then to 300 K in a few ps. VASP, in r²SCAN+rVV10 without spin, then relaxed each glass's atoms and volume at 0 K. Springs kept the hot anions from pairing. So fast a quench leaves more disorder than a real glass has, and the composition may really crystallise or unmix.", "cells": 6, "density": {"method": "The volume that VASP's r²SCAN+rVV10 gave after the learned potential's quench.", "known_error": "It was 4% from the measured density (root mean square) in 45 oxide glasses and dense films.", "g_per_cm3": 7.53}, "thermal_conductivity": {"method": "Calculated by the harmonic theory of Allen and Feldman, in r²SCAN+rVV10 without spin, by our plane-wave PAW DFT code. That relaxed each cell's atoms again at its volume, to 0.003 eV/Å, and found its force constants by perturbation theory, at 500 eV and Γ. They were interpolated to 4×4×4 wavevectors, with the long-ranged forces of the Born charges. A mode's diffusivity sums its couplings to the others by the heat flux, and we gave that sum's delta function a Gaussian's standard deviation of 1 to 1.1 meV, which is four spacings of the lower half of the modes. The modes have Bose–Einstein statistics, and the structure is frozen at every temperature. Anharmonicity, the long free paths of sound waves, any electrons' heat and a film's interfaces are left out.", "known_error": "It usually reads low, and it failed its check on films. For about 55 bulk oxide glasses at room temperature, it gave a median 0.8 of the measured value, and 0.65 to 1.1 for eight in ten. About a quarter of those were measured as diffusivities, which we multiplied by our own heat capacities. For 19 oxide and nitride films the median was 0.8 too, but that range was 0.5 to 1.6, and it predicted the changes between one laboratory's films no better than assuming none. In–Zn and In–Ga–Zn oxides read 0.45 to 0.75, and no oxide of Hf or Zr could be checked. Other temperatures are nearly unchecked, and the cold values can be much lower still, as Si₃N₄'s was at 100 K.", "numerical_tests": "In tests on three to fourteen oxide cells each, other k-points, a higher cutoff or HSE06 moved the value at 300 K by under 2%. Twice the atoms moved Al₂O₃'s by 2%, and SiO₂'s by −1 ± 8%. VASP's force constants, with our own sum, agreed within 3% in two cells.", "at_300_k_w_per_m_k": 0.72, "its_standard_error_over_the_cells": 0.007, "by_cell_at_300_k_w_per_m_k": {"1": 0.697, "2": 0.702, "3": 0.723, "4": 0.728, "5": 0.738, "6": 0.729}, "thermal_diffusivity_at_300_k_mm2_per_s": 0.315, "by_temperature_w_per_m_k": {"100 K": 0.384, "150 K": 0.511, "200 K": 0.605, "250 K": 0.672, "300 K": 0.72, "400 K": 0.778, "500 K": 0.811, "600 K": 0.83}}, "minimum_thermal_conductivity": {"method": "Cahill and Pohl's formula, for comparison, with the speeds of sound from Voigt's averages of VASP's r²SCAN+rVV10 elastic constants. For those a learned potential proposed how the ions follow a strain.", "known_error": "For about 75 oxides and nitrides, the value at 300 K was a median 1.0 times the measured one, and 0.7 to 1.6 for eight in ten. Such cells' Young's moduli average about a fifth under the measured ones, so the speeds are probably a tenth low.", "longitudinal_and_transverse_speeds_km_per_s": [4.57, 2.38], "at_300_k_w_per_m_k": 0.82, "at_high_temperature_w_per_m_k": 0.89}, "thermodynamics": {"method": "Our harmonic sums over the same r²SCAN+rVV10 modes of our DFT code, at constant volume.", "known_error": "They weren't checked against measurements. They leave out anharmonicity, expansion, the glass transition and the configurational entropy.", "heat_capacity_j_per_g_k": {"100 K": 0.138, "150 K": 0.198, "200 K": 0.245, "250 K": 0.279, "300 K": 0.304, "400 K": 0.335, "500 K": 0.352, "600 K": 0.363}, "vibrational_entropy_at_300_k_j_per_k_and_mole_of_atoms": 22.0, "zero_point_energy_mev_per_atom": 63.4}, "vibrations": {"method": "Our sums over the same harmonic r²SCAN+rVV10 modes and Allen–Feldman diffusivities of our DFT code, with the cells pooled. A participation ratio is 1 where all atoms share a mode's energy equally.", "known_error": "They weren't checked against measurements. In four cells of various glasses, VASP's wavenumbers agreed within about 5 cm⁻¹ (root mean square). So small a cell describes the lowest band poorly, and overstates a localised mode's participation ratio.", "columns": ["per cent of the modes", "their mean diffusivity in mm²/s", "per cent of the conductivity at 300 K", "their mean participation ratio at Γ", "per cent of the infrared intensity at Γ, by the Born charges of every cell"], "by_wavenumber_per_cm": {"0 to 50": [2.6, 0.715, 7.4, 0.19, 0.2], "50 to 100": [9.8, 0.449, 17.7, 0.24, 1.0], "100 to 150": [11.5, 0.36, 16.4, 0.27, 1.7], "150 to 200": [9.6, 0.308, 11.4, 0.32, 3.2], "200 to 250": [7.7, 0.235, 6.8, 0.33, 5.3], "250 to 300": [6.8, 0.228, 5.5, 0.32, 9.5], "300 to 350": [7.2, 0.262, 6.3, 0.3, 13.8], "350 to 400": [6.6, 0.288, 6.0, 0.3, 13.1], "400 to 450": [6.6, 0.287, 5.6, 0.28, 11.5], "450 to 500": [6.5, 0.267, 4.7, 0.27, 12.3], "500 to 550": [6.4, 0.263, 4.2, 0.26, 8.5], "550 to 600": [5.3, 0.259, 3.1, 0.25, 8.4], "600 to 650": [3.8, 0.237, 1.8, 0.24, 4.8], "650 to 700": [2.9, 0.268, 1.4, 0.23, 2.2], "700 to 750": [2.9, 0.238, 1.1, 0.19, 1.5], "750 to 800": [2.3, 0.137, 0.5, 0.11, 1.5], "800 to 850": [1.0, 0.074, 0.1, 0.07, 1.0], "850 to 900": [0.4, 0.016, 0.0, 0.03, 0.4], "900 to 950": [0.1, 0.012, 0.0, 0.01, 0.1]}}, "dielectric_response": {"method": "Perturbation theory in r²SCAN+rVV10 by our DFT code, on a shifted 2×2×2 mesh, with the ions' part from the harmonic modes at Γ. One soft mode can dominate that part in a cell, so these are medians over every cell.", "known_error": "These weren't themselves checked against measurements. In 356 oxide cells both constants were a median 2% above those of a method in VASP, whose static constant erred by about 25% against measured oxides. That one was 1.6 to 1.8 times too high for five of nine films with much La or Zr, and only 0.4 to 0.6 of the four highest measured constants, those of Nb₂O₅, SrTa₂O₆, LaLuO₃ and a bismuth borate.", "electronic_dielectric_constant": 4.34, "static_dielectric_constant": 19.4, "mean_born_charges_e": {"Hf": 4.61, "N": -3.0, "O": -2.47, "Sc": 3.61, "Sr": 2.6}}, "run_times": ["r²SCAN+rVV10 relaxation, perturbation theory with a field and Allen–Feldman sums in our DFT code, 6 runs (95 to 100 atoms): 672 to 940 s each on 16 vCPUs (AMD EPYC)."]}